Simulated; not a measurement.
{"material": "HfO2 with Y on 12.5% of the cation sites, Ti on 6.25% of the cation sites and compensating vacancies on 3.12% of the O sites, stress-free", "series": ["Fluorite oxides with 4 Y on cation sites, 2 Ti on cation sites and 2 anion vacancies, in a cell of 32 formula units, stress-free: the host changes", "HfO2 with 4 X on cation sites, 2 Ti on cation sites and 2 anion vacancies, in a cell of 32 formula units, stress-free: the element X changes", "HfO2 with 4 Y on cation sites, 2 X on cation sites and 2 anion vacancies, in a cell of 32 formula units, stress-free: the element X changes", "HfO2 with 2n Y on cation sites, n Ti on cation sites and n anion vacancies, in a cell of 32 formula units, stress-free: the number n changes"], "method": "Plane-wave PAW DFT in our DFT code, with static nuclei, in a neutral periodic cell of 32 formula units, Hf26Y4Ti2O62. Structures were searched with the learned potential PET-MAD, which also proposed the steps, and relaxed on r²SCAN+rVV10's forces at the k-point (¼, ¼, ¼). Values in r²SCAN, PBEsol and LDA are each relaxed again in that functional, on its own lattice, and HSE06's are single points on the r²SCAN+rVV10 structures. Energies, gaps and charges are taken on four k-points that include Γ, after a search for lower electronic states, which also tries spin in the main method, and in the others if the gap is narrow. A gap is between the last filled and the first empty level there, a defect's included. The smooth cutoff is centred at 570 eV, or 510 eV in HSE06. The cell's edges are free and its angles held. The polar phase's long axis is a, its polar and spacer layers alternate along b, and its polar axis is c. Space groups are those of the pure oxides. The starting state was tested for a plateau by relaxing its atoms further, towards 0.001 eV/Å, and then its cell if they moved, and any fall of over 0.5 meV per formula unit was kept. The reversed states and any minimum on a route weren't tested so. The cations are in one fixed quasi-random arrangement. Coordinations are Hoppe's effective ones, with their weighted bond lengths. The dopants' and vacancies' sites aren't searched again in the reversed state, so it can differ in energy. Uniform reversal is a climbing elastic band on which the rows of anions along c are held in step, as is the ions' net shift along a and b. The atoms are otherwise free. A barrier is its top over the starting state. That top wasn't tested for a second unstable direction, so a lower way may lie beside it. The polarisation is half the charge that a reversal moves along c, by Berry phases. Those phases, and the images' and the reversed state's energies, are at (¼, ¼, ¼). The steepest slope is the field along c at which the band's own path would run downhill throughout. Nothing is relaxed in a field, so it only estimates the intrinsic coercive field. Real films switch by nuclei and moving walls, at lower fields. The free path holds no atoms, and its barrier depends on the cell's size. It was searched with PET-MAD, on which its way between the saddles rests. The other methods have only the saddle that is highest in the main one.", "known_errors": ["The checks against measurements give mean differences, for r²SCAN+rVV10 unless another method is named. Our marks were set beforehand. A value's is in brackets, and changes between compositions or stresses have to be within 50% of their size, with 80% going the right way.", "The polarisation by the tetragonal route, against spontaneous ones inferred from Y-doped HfO2 films: 12% off on 3 values (mark 20%). This met our marks.", "That polarisation, against √3 times the remanent one of (111) HfO2 films with Ce, Y or Zr: 2.1 times as large on 5 values (mark 20%); the changes are 46% off; 2 of 2 go the right way. This missed our marks. A remanent value counts only the part of a film that is polar and switches.", "The steepest slope of a uniform reversal's energy against its polarisation, on the route where it's least, against the coercive fields along c of (111) HfO2 films with Ce, Y or Zr: 7.7 times as large on 5 values (mark 50%). This missed our marks. Films switch by nuclei and moving walls.", "Barriers have no measured values. Other dopants weren't checked, nor the effects of vacancies or strain.", "VASP's r²SCAN+rVV10 differs by 4% on 22 barriers (of 74 meV per formula unit on average).", "In undoped crystals, on 24 barriers (of 106 meV per formula unit on average), the differences from the RPA are 5% for r²SCAN+rVV10, 7% for r²SCAN, 5% for PBEsol, 9% for LDA and 12% for HSE06.", "The free path is searched twice, the second time harder, and the lower sound one is kept. ", "Our DFT code warns that the Berry phases' mesh is coarse, but 2×2×4 k-points changed 15 polarisations by 0.3% at most.", "Another quasi-random arrangement of the dopants changed 48 uniform barriers by 11% on average, and 37 meV per formula unit at most."], "doubts": ["Some of these results are doubtful; see the notes after them."], "starting_state": {"r²SCAN+rVV10": {"a_b_c_A": [5.2, 5.069, 5.08], "volume_per_cation_site_A3": 33.48, "by_element": {"Y": {"coordination": 6.8, "bond_A": 2.28, "bader_charge_e": 2.25}, "Hf": {"coordination": 6.6, "bond_A": 2.128, "bader_charge_e": 2.72}, "Ti": {"coordination": 5.4, "bond_A": 1.957, "bader_charge_e": 2.33}, "O": {"coordination": 3.3, "bond_A": 2.125, "bader_charge_e": -1.36}}, "mean_anion_shifts_from_fluorite_A": {"tetragonal_along_a": 0.266, "polar_along_c": 0.212, "antipolar_along_c": 0.202}}, "gap_eV": {"r²SCAN+rVV10": 3.37, "HSE06": 4.59}}, "uniform_reversal": {"by the tetragonal structure": {"motion": "The threefold oxygens go back through their fluorite sites, and the same layers end polar.", "no_band_to_a_reversed_state": "In r²SCAN+rVV10 the reversed state distorted past our own limits for counting it as that phase, or changed its variant. It ended 0.37 Å rms from the pure polar phase, with 5 atoms over 0.7 Å from its sites, and 35% of the way to the antipolar phase.", "r²SCAN+rVV10": {"tetragonal_minimum": "a distorted one, in which only 15% of the Hf and Zr that could have eight bonds keep them", "anions'_mean_travel_against_the_cations_A": 0.225, "effective_charge_of_an_anion_over_that_travel_e": -1.97, "images": {"charge_switched_uC_per_cm2": [0.0, 8.3, 19.5, 26.4, 31.8, 37.0, 41.1], "energy_meV_per_formula_unit": [0.0, 25.9, 39.2, 32.1, 16.2, -0.9, -20.8], "largest_force_left_eV_per_A": 0.04}}, "top": {"r²SCAN+rVV10": {"a_b_c_A": [5.16, 5.092, 5.092], "volume_per_cation_site_A3": 33.45, "by_element": {"Y": {"coordination": 7.4, "bond_A": 2.303, "bader_charge_e": 2.26}, "Hf": {"coordination": 6.6, "bond_A": 2.128, "bader_charge_e": 2.73}, "Ti": {"coordination": 5.2, "bond_A": 1.962, "bader_charge_e": 2.32}, "O": {"coordination": 3.3, "bond_A": 2.13, "bader_charge_e": -1.36}}, "mean_anion_shifts_from_fluorite_A": {"tetragonal_along_a": 0.189, "polar_along_c": 0.1, "antipolar_along_c": 0.095}}, "gap_eV": {"r²SCAN+rVV10": 3.33, "HSE06": 4.61}}}, "with the layers changing roles": {"motion": "The spacer layers turn polar as the polar ones turn into spacers. Halfway is the Pbcn structure, or the tetragonal one where the antipolar shift vanishes.", "barrier_meV_per_formula_unit": {"r²SCAN+rVV10": 60.3, "r²SCAN": 55.3, "PBEsol": 55.9, "LDA": 59.2, "HSE06": 55.9}, "polarisation_uC_per_cm2": {"r²SCAN+rVV10": 40.4, "r²SCAN": 37.8, "PBEsol": 40.4, "LDA": 42.1}, "steepest_slope_as_a_field_there_and_back_MV_per_cm": {"r²SCAN+rVV10": [13.5, 5.1], "r²SCAN": [18.5, 4.7], "PBEsol": [13.4, 4.3], "LDA": [12.2, 5.3]}, "reversed_state's_energy_meV_per_formula_unit": {"r²SCAN+rVV10": 50.8, "r²SCAN": 47.1, "PBEsol": 48.6, "LDA": 54.4}, "antipolar_shift_near_halfway_A": {"r²SCAN+rVV10": 0.02, "r²SCAN": 0.02, "PBEsol": 0.02, "LDA": 0.02}, "r²SCAN+rVV10": {"anions'_mean_travel_against_the_cations_A": 0.447, "effective_charge_of_an_anion_over_that_travel_e": -1.95, "images": {"charge_switched_uC_per_cm2": [0.0, 0.2, 1.0, 3.7, 7.4, 12.9, 22.3, 35.2, 46.5, 55.1, 66.8, 73.6, 80.7], "energy_meV_per_formula_unit": [0.0, 0.0, 0.4, 3.8, 13.5, 27.8, 39.8, 32.7, 33.7, 51.4, 60.4, 56.6, 50.8], "largest_force_left_eV_per_A": 0.08}}, "top": {"r²SCAN+rVV10": {"a_b_c_A": [5.205, 5.089, 5.084], "volume_per_cation_site_A3": 33.67, "by_element": {"Y": {"coordination": 6.9, "bond_A": 2.285, "bader_charge_e": 2.25}, "Hf": {"coordination": 6.3, "bond_A": 2.12, "bader_charge_e": 2.72}, "Ti": {"coordination": 5.0, "bond_A": 1.942, "bader_charge_e": 2.33}, "O": {"coordination": 3.2, "bond_A": 2.119, "bader_charge_e": -1.36}}, "mean_anion_shifts_from_fluorite_A": {"tetragonal_along_a": 0.282, "polar_along_c": -0.149, "antipolar_along_c": 0.116}}, "gap_eV": {"r²SCAN+rVV10": 3.37, "HSE06": 4.62}}}, "across the cation planes": {"motion": "The threefold oxygens go on through a plane of cations, by the Pbcm structure. That moves charge the opposite way to the other two routes.", "barrier_meV_per_formula_unit": {"r²SCAN+rVV10": 157.0, "r²SCAN": 159.2, "PBEsol": 150.7, "LDA": 158.0, "HSE06": 166.4}, "polarisation_uC_per_cm2": {"r²SCAN+rVV10": 70.7, "r²SCAN": 71.1, "PBEsol": 70.5, "LDA": 71.0}, "steepest_slope_as_a_field_there_and_back_MV_per_cm": {"r²SCAN+rVV10": [16.7, 26.7], "r²SCAN": [16.9, 26.1], "PBEsol": [16.8, 25.3], "LDA": [17.6, 27.2]}, "reversed_state's_energy_meV_per_formula_unit": {"r²SCAN+rVV10": 37.8, "r²SCAN": 35.3, "PBEsol": 33.6, "LDA": 37.4}, "r²SCAN+rVV10": {"anions'_mean_travel_against_the_cations_A": 0.759, "effective_charge_of_an_anion_over_that_travel_e": -2.01, "images": {"charge_switched_uC_per_cm2": [0.0, 6.4, 13.7, 24.7, 37.4, 51.1, 65.1, 78.6, 94.9, 108.6, 122.0, 134.4, 139.2, 141.5], "energy_meV_per_formula_unit": [0.0, 16.1, 37.6, 66.2, 109.2, 138.7, 154.0, 157.1, 150.7, 130.5, 100.8, 77.1, 56.9, 37.8], "largest_force_left_eV_per_A": 0.06}}, "top": {"r²SCAN+rVV10": {"a_b_c_A": [5.235, 5.011, 5.093], "volume_per_cation_site_A3": 33.4, "by_element": {"Y": {"coordination": 6.6, "bond_A": 2.281, "bader_charge_e": 2.25}, "Hf": {"coordination": 6.2, "bond_A": 2.115, "bader_charge_e": 2.71}, "Ti": {"coordination": 4.6, "bond_A": 1.885, "bader_charge_e": 2.28}, "O": {"coordination": 3.1, "bond_A": 2.099, "bader_charge_e": -1.35}}, "mean_anion_shifts_from_fluorite_A": {"tetragonal_along_a": 0.304, "polar_along_c": 0.628, "antipolar_along_c": 0.626}}, "gap_eV": {"r²SCAN+rVV10": 3.37, "HSE06": 4.72}}}}, "easiest_uniform_route": {"r²SCAN+rVV10": "with the layers changing roles", "r²SCAN": "with the layers changing roles", "PBEsol": "with the layers changing roles", "HSE06": "with the layers changing roles"}, "lowest_free_path_found": {"search": "PET-MAD relaxed 8 paths, towards 2 reversed states. The one that was kept, by its r²SCAN+rVV10 top, began as the route with the layers changing roles, taken as a moving front. It has 3 high summits in PET-MAD, of which r²SCAN+rVV10 refined 1.", "barrier_meV_per_formula_unit": {"r²SCAN+rVV10": 54.8, "r²SCAN": 49.0, "PBEsol": 49.6, "LDA": 56.1, "HSE06": 48.3}, "r²SCAN+rVV10": {"barrier_eV_per_cell": 1.75, "barrier_over_the_lowest_uniform_one": 0.91, "rows_of_oxygen_at_the_top": {"under a fifth of the way": 0, "on their way": 7, "over four fifths of the way": 9}}, "top": {"r²SCAN+rVV10": {"a_b_c_A": [5.222, 5.092, 5.085], "volume_per_cation_site_A3": 33.81, "by_element": {"Y": {"coordination": 6.9, "bond_A": 2.283, "bader_charge_e": 2.25}, "Hf": {"coordination": 6.3, "bond_A": 2.119, "bader_charge_e": 2.72}, "Ti": {"coordination": 5.0, "bond_A": 1.934, "bader_charge_e": 2.33}, "O": {"coordination": 3.2, "bond_A": 2.116, "bader_charge_e": -1.36}}, "mean_anion_shifts_from_fluorite_A": {"tetragonal_along_a": 0.3, "polar_along_c": -0.163, "antipolar_along_c": 0.154}}, "gap_eV": {"r²SCAN+rVV10": 3.43, "HSE06": 4.67}}}, "changes": {"from": "HfO2, stress-free", "the barrier to uniform reversal with the layers changing roles, in meV per formula unit": "Not compared, as the two cases' bands pass by different structures halfway.", "the barrier to uniform reversal across the cation planes, in meV per formula unit": {"r²SCAN+rVV10": -10.7, "r²SCAN": -22.8, "PBEsol": -19.8, "LDA": -8.2, "HSE06": -33.7, "methods_agree_on_the_sign": "yes"}, "the barrier on the lowest free path found, in meV per formula unit": {"methods_agree_on_the_sign": "yes", "note": "The two paths lead to different reversed states, by different routes, which the methods can rank differently."}, "the polarisation that reverses across the cation planes, in μC/cm²": {"r²SCAN+rVV10": 2.5, "r²SCAN": 1.8, "PBEsol": 2.8, "methods_agree_on_the_sign": "yes"}}, "r²SCAN+rVV10_structure_at_the_top_with_the_layers_changing_roles": {"cell_A": [[10.411, 0.0, 0.0], [0.0, 10.179, 0.0], [0.0, 0.0, 10.168]], "fractional_positions": {"Y": "0.0100 0.9894 0.0340; 0.4967 0.4960 0.5013; 0.4871 0.7557 0.7662; 0.7494 0.4918 0.2639", "Hf": "0.0062 0.9875 0.5301; 0.0034 0.2452 0.2746; 0.0116 0.2340 0.7558; 0.0321 0.4995 0.0375; 0.0048 0.5009 0.5223; 0.9894 0.7583 0.2803; 0.9820 0.7492 0.7767; 0.2444 0.9935 0.2866; 0.2410 0.9813 0.7871; 0.2458 0.2342 0.0056; 0.2535 0.2432 0.5331; 0.2349 0.5072 0.7657; 0.2685 0.7590 0.0344; 0.2576 0.7532 0.5277; 0.5111 0.9997 0.0275; 0.5051 0.0064 0.5217; 0.4952 0.2631 0.7781; 0.5249 0.5032 0.0171; 0.4947 0.7591 0.2742; 0.7431 0.0031 0.2791; 0.7381 0.9974 0.7725; 0.7540 0.2437 0.0195; 0.7583 0.2616 0.5294; 0.7308 0.5132 0.7527; 0.7625 0.7629 0.0254; 0.7544 0.7583 0.5183", "Ti": "0.2344 0.5015 0.2872; 0.5036 0.2513 0.2642", "O": "0.1687 0.1089 0.1410; 0.0918 0.1153 0.3906; 0.1562 0.1156 0.6457; 0.1107 0.1166 0.8885; 0.1319 0.3595 0.1509; 0.1635 0.3743 0.3996; 0.1037 0.3657 0.6345; 0.1319 0.3645 0.8895; 0.1865 0.5929 0.1280; 0.0922 0.6069 0.3711; 0.1427 0.6177 0.6275; 0.0692 0.5960 0.8692; 0.1263 0.8507 0.1598; 0.1374 0.8691 0.4055; 0.1049 0.8676 0.6552; 0.1396 0.8506 0.8999; 0.4172 0.1705 0.1224; 0.3403 0.1374 0.3877; 0.4202 0.1526 0.6252; 0.3497 0.1334 0.8705; 0.3941 0.3932 0.3038; 0.3486 0.3808 0.6493; 0.3931 0.3757 0.9224; 0.4289 0.6524 0.1122; 0.3338 0.6361 0.3669; 0.3837 0.6363 0.6220; 0.3189 0.6396 0.8772; 0.3673 0.9026 0.1532; 0.3910 0.8780 0.4025; 0.3501 0.8969 0.6420; 0.3840 0.8894 0.9082; 0.6652 0.1009 0.1211; 0.5768 0.1077 0.3584; 0.6661 0.1172 0.6203; 0.5996 0.1236 0.8805; 0.6051 0.3547 0.1399; 0.6385 0.3526 0.3951; 0.6089 0.3715 0.6487; 0.6663 0.3741 0.8937; 0.6760 0.6059 0.0984; 0.5973 0.6224 0.3597; 0.6458 0.6274 0.6159; 0.5760 0.5921 0.8569; 0.6107 0.8637 0.1479; 0.6420 0.8758 0.3995; 0.6096 0.8875 0.6482; 0.6410 0.8779 0.9049; 0.9072 0.1474 0.1367; 0.8324 0.1491 0.3755; 0.9141 0.1380 0.6167; 0.8536 0.1616 0.8667; 0.8742 0.3906 0.0921; 0.9071 0.3825 0.3908; 0.8630 0.3811 0.6649; 0.9326 0.6514 0.1170; 0.8485 0.6487 0.3784; 0.8970 0.6344 0.6258; 0.8241 0.6472 0.8669; 0.8587 0.8811 0.1597; 0.8917 0.8934 0.4005; 0.8563 0.8829 0.6471; 0.8853 0.8874 0.8922"}}, "notes_on_the_results": {"doubts": ["The cell that is listed as the polar phase is strongly distorted, and lies 25% of the way to the antipolar phase. The other energies count from it."]}, "run_times": ["tighter r²SCAN+rVV10 relaxations of the phases in our DFT code, 14 runs (94 atoms): 64 to 120 s each on 8 vCPUs (AMD EPYC 9755).", "one route's r²SCAN+rVV10 relaxations and elastic bands in our DFT code, with starts and steps from PET-MAD, 3 runs (94 atoms): 946 to 1,643 s each on 8 vCPUs (AMD EPYC 9755).", "a search for paths with PET-MAD, and its r²SCAN+rVV10 saddles in our DFT code, 2 runs (94 atoms): 1,302 to 1,634 s each on 16 vCPUs (Intel Xeon 6975P-C).", "r²SCAN+rVV10 single points in our DFT code, with a search for lower electronic states and Bader charges (94 atoms): 1,773 s on 8 vCPUs (AMD EPYC 9755).", "the phases, bands and saddle relaxed again in r²SCAN, in our DFT code, with steps from PET-MAD (94 atoms): 1,938 s on 8 vCPUs (AMD EPYC 9755).", "tighter r²SCAN relaxations of the phases in our DFT code (94 atoms): 370 s on 8 vCPUs (AMD EPYC 9755).", "r²SCAN single points in our DFT code, with a search for lower electronic states (94 atoms): 782 s on 8 vCPUs (AMD EPYC 9755).", "the phases, bands and saddle relaxed again in PBEsol, in our DFT code, with steps from PET-MAD (94 atoms): 1,221 s on 8 vCPUs (AMD EPYC 9755).", "tighter PBEsol relaxations of the phases in our DFT code (94 atoms): 241 s on 8 vCPUs (AMD EPYC 9755).", "PBEsol single points in our DFT code, with a search for lower electronic states (94 atoms): 247 s on 8 vCPUs (AMD EPYC 9755).", "the phases, bands and saddle relaxed again in LDA, in our DFT code, with steps from PET-MAD (94 atoms): 1,435 s on 8 vCPUs (AMD EPYC 9755).", "tighter LDA relaxations of the phases in our DFT code (94 atoms): 218 s on 8 vCPUs (AMD EPYC 9755).", "LDA single points in our DFT code, with a search for lower electronic states (94 atoms): 166 s on 8 vCPUs (AMD EPYC 9755).", "HSE06 single points in our DFT code, with a search for lower electronic states, 2 runs (94 atoms): 14 to 80 s each on one H100.", "r²SCAN+rVV10 single points in our DFT code, with a search for lower electronic states and Berry phases (94 atoms): 2,495 s on 8 vCPUs (AMD EPYC 9755).", "r²SCAN single points in our DFT code, with a search for lower electronic states and Berry phases (94 atoms): 1,721 s on 8 vCPUs (AMD EPYC 9755).", "PBEsol single points in our DFT code, with a search for lower electronic states and Berry phases (94 atoms): 505 s on 8 vCPUs (AMD EPYC 9755).", "LDA single points in our DFT code, with a search for lower electronic states and Berry phases (94 atoms): 488 s on 8 vCPUs (AMD EPYC 9755).", "r²SCAN+rVV10 single points in our DFT code, with a search for lower electronic states, 2 runs (94 atoms): 263 to 447 s each on 8 vCPUs (AMD EPYC 9755)."]}